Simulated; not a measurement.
{"formula": "BaCaPtO3", "space_group": "C2/m", "property": "spin–orbit splittings at the band edges", "method": {"name": "r²SCAN with spin–orbit coupling", "program": "dft", "known_error": "In our tests on 11 semiconductors with no atom heavier than tellurium, r²SCAN's split-off energies were typically 5% under the measured ones (in Carrier and Wei, arXiv:cond-mat/0403409), while its gaps are usually too narrow, and its spin splittings have had only one test against measurement (Sakano et al., arXiv:1205.3005)."}, "notes": ["The bands, and so the gap, were made self-consistent with spin–orbit coupling, with no atom moved.", "The crystal has an inversion, which with time reversal keeps every level twofold, so no band's spins are split.", "Coordinates of k are in the reciprocal axes of the conventional cell.", "The remaining notes are on the crystal's structure and ground state.", "In our tests on compounds of Rh, Ir, Pd, Pt or Au with oxygen or a halogen, the gap in r²SCAN was typically 30 to 50% narrower than HSE06's, which may itself be too wide."], "values": {"r²SCAN_gap_without_the_coupling_eV": 1.12, "r²SCAN_gap_with_the_coupling_eV": 1.1, "valence_top_at": "zone-boundary point k = (0.5, 0.5, 0)", "conduction_bottom_at": "Γ", "valence_spin_splitting_meV": 0, "valence_spin_splitting_coefficient_α_eV_Å": 0, "conduction_spin_splitting_meV": 0, "conduction_spin_splitting_coefficient_α_eV_Å": 0}, "structure": {"cell": {"a": 13.227, "b": 3.959, "c": 7.354, "beta": 105.84}, "sites": [["Ba", "4i", 0.1439, 0, 0.076], ["Ca", "4i", 0.1497, 0, 0.5693], ["Pt", "4i", 0.4977, 0, 0.7336], ["O", "4i", -0.0006, 0, 0.3041], ["O", "4i", 0.335, 0, 0.6466], ["O", "4i", 0.3418, 0, 0.1931]], "relaxed_in": "r²SCAN", "starting_structure": "a calculated one from the Alexandria database"}, "ground_state": {"method": "r²SCAN", "program": "dft", "energy_above_hull_meV_per_atom": 59, "magnetic_order": "none"}, "notes_on_the_results": {"notes": ["Without the coupling, the valence edge at the zone-boundary point k = (0.5, 0.5, 0) has three levels within 269 meV. With it, the second pair of levels there lies 31 meV lower than the first, and the third 544 meV lower. The closest fit to one threefold level has a split-off energy of 488 meV. That doesn't count as a value, since the fit misses one of the levels by 58 meV.", "Without the coupling, the conduction edge isn't a threefold level that lies clear of the other bands, so it gets no split-off energy."]}, "run_times": {"this_property": ["r²SCAN+SOC single point with band energies (12 atoms, 60 k-points, with a search for the band edges over many further k-points): 15 s on 16 vCPUs (AMD EPYC)."]}}